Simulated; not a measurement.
{"material": "amorphous SiO₂/largely crystalline HfO₂ with an oxide layer of 50% Al and 50% Ti, at 3.6×10¹⁴ cations/cm²", "family": "thinner and thicker dipole layers between amorphous silica and largely crystalline hafnia", "design": {"dopant": "Al", "codopant": "Ti", "share": 50, "cations": 4}, "added_cations_1e14_per_cm2": {"Al": 1.81, "Ti": 1.81}, "method": "Learned potentials made this structure. NEP89 quenched the two films, and PET-MAD relaxed them, and then, with every mass set to 25 u, melted the middle of the stack at 5000 K, held it at 3200 K for 4.5 ps, cooled it to 1400 K in 9 ps and then to 100 K, and relaxed it. r²SCAN at 500 eV (PAW, Γ point, dipole correction) then relaxed it for up to 12 steps, towards 0.12 eV/Å. Atoms tagged 0 stayed where the potentials put them, and those tagged 2 moved as one body. The undoped stacks' and crystalline oxides' values were calculated beforehand in the DFT code, with the same PAW files. A threshold shift is the vacuum step of a blank, which is the same stack with a layer of HfO₂, less this stack's. The blank's layer has as many cations as this one. What HSE06 adds to the blank is taken from a blank with eight. No cell was tested for whether bonds still join the silica to the hafnia.", "check_against_measurements": "At this dose the method failed its check. With La, Al and Y, mean shifts from the blank were 0.165 V off, where predicting no shift gives 0.166, though the three came out in the measured order. From the stack with no layer, which wasn't the check's zero, they were 0.05 V off. The measured values were interpolated or scaled from other doses, and the other elements and quantities are unchecked at this one. Measured with Al alone, in other stacks: +40 mV for each 10¹⁴/cm² (Suarez-Segovia et al., IEEE Electron Device Letters), and +0.12 V for 0.56 nm of its oxide (Zheng et al., IEEE Transactions on Electron Devices, 2022). Measured with Ti alone, in other stacks: about +0.25 V for 1 nm of its oxide (Maeng et al., Applied Physics Letters 96, 082905, 2010).", "limits": "There is no silicon channel, gate metal or fixed charge, and the layer was put at the interface by hand. The potentials have no explicit long-range electrostatics. PET-MAD's energies favour large dipoles more than r²SCAN's do, so it probably exaggerates differences between layers. The slab's free faces can set its gap. The melt's height is fixed by an assumed volume for each oxide, which the added thickness mostly repeats.", "note": "This is one small glass. Its step scatters from glass to glass by 0.6 to 1.2 V, depending on the layer, so only the mean of many is a prediction. A state's shares are as the DFT code divides it among the atoms, and another division would give other shares.", "zero_of_the_shifts": "The blank only adds HfO₂ to HfO₂, which should shift nothing, yet its vacuum step lies 0.21 ± 0.05 V from that of the stack with no layer, for an unknown cause. So the zero of these shifts is unsure by about that much, and those from the blank were mostly more negative than the measured ones.", "threshold_shift_of_all_cells_V": {"mean": 0.027, "standard_error": 0.071, "cells": 127, "mean_from_the_stack_with_no_layer": 0.244}, "r2SCAN": {"vacuum_step_hafnia_less_silica_eV": -1.545, "slab_gap_eV": 3.365, "highest_filled_state_shares": {"O": 0.94, "Si": 0.0, "Hf": 0.05, "Ti": 0.01, "Al": 0.0}, "lowest_empty_state_shares": {"O": 0.21, "Si": 0.0, "Hf": 0.06, "Ti": 0.72, "Al": 0.0}, "threshold_shift_V": -0.051, "largest_force_left_eV_per_angstrom": 0.112, "dopants": {"Al": {"effective_coordination_number": 4.31, "oxygen_bond_angstrom": 1.784, "share_of_its_oxygens_on_Si": 0.62, "share_of_its_oxygens_on_Hf": 0.62}, "Ti": {"effective_coordination_number": 4.23, "oxygen_bond_angstrom": 1.882, "share_of_its_oxygens_on_Si": 0.0, "share_of_its_oxygens_on_Hf": 1.0}}, "Si_O_Si_bridges": 43, "oxygens_on_one_Si": 10, "O_O_bonds": 0}, "structure_from_the_learned_potentials": {"cell_angstrom": [10.5, 10.5, 28.0], "elements": "O O Si O O O O O O Si Si O Si Si Si O O O Si O O O Si O O O Si Si O O Si O O O Si O Si O O Si O O O O O Si O Si O Si Si O O Si Si Si O O O O O Si O O O O Si Si O O O O Hf O O Hf Hf O O Hf O O O Hf O O O O O O O O O Hf O O O Hf Hf O O Hf O Hf O O Hf O Hf O Hf O O O Hf O Hf Hf O O O O O Hf Hf O Hf Hf Hf Hf O O O O O O Hf O O O O Hf O O Ti O O O O O Al O Al O Ti", "tags": "01111011100000101111101111100001011011100010001001100011011011101101010121122121111122211211222211222111122221212111122222112112111111221122222211111111111", "positions_angstrom": [[4.499, 5.243, 8.235], [2.202, 2.735, 9.64], [6.219, 4.312, 12.111], [0.483, 7.356, 14.036], [2.186, 8.301, 12.034], [5.368, 9.921, 8.065], [6.166, 4.883, 16.287], [9.108, 0.181, 10.551], [10.062, 8.597, 11.842], [0.792, 3.009, 8.886], [7.914, 2.068, 6.611], [8.447, 5.785, 8.745], [2.76, 0.124, 5.871], [0.438, 2.083, 6.101], [7.817, 6.904, 9.738], [2.792, 8.955, 5.458], [10.433, 5.072, 12.199], [8.377, 8.427, 9.658], [0.801, 8.502, 12.888], [8.369, 6.573, 11.225], [0.228, 9.107, 18.173], [0.823, 3.657, 5.716], [3.494, 8.255, 11.04], [5.972, 1.082, 10.081], [4.844, 8.492, 11.915], [9.321, 2.035, 12.297], [2.268, 2.105, 11.12], [3.788, 9.513, 8.259], [1.086, 4.467, 8.167], [6.609, 2.054, 5.606], [2.963, 7.455, 6.288], [6.213, 6.929, 9.489], [4.731, 3.863, 5.981], [5.765, 2.778, 12.163], [4.915, 5.945, 9.689], [4.02, 1.155, 5.452], [1.173, 4.339, 13.03], [8.51, 5.999, 13.827], [5.325, 7.385, 17.784], [8.201, 5.135, 7.288], [9.337, 1.757, 5.858], [6.716, 5.608, 6.719], [1.04, 1.041, 11.238], [8.079, 3.522, 7.315], [2.84, 0.066, 7.49], [6.01, 0.874, 8.481], [6.008, 5.022, 13.528], [5.057, 2.26, 6.139], [9.622, 5.495, 6.517], [9.975, 1.473, 10.98], [5.277, 1.418, 11.515], [3.342, 8.028, 7.766], [1.396, 0.926, 5.411], [5.08, 5.308, 6.706], [10.404, 10.304, 15.047], [8.86, 5.475, 12.281], [7.493, 1.018, 7.802], [3.671, 1.386, 11.392], [2.204, 5.341, 13.752], [1.676, 6.366, 6.305], [3.68, 6.795, 10.327], [5.99, 9.27, 12.739], [10.04, 2.691, 9.865], [4.261, 6.503, 5.908], [3.446, 9.399, 9.866], [5.422, 4.886, 10.808], [0.707, 5.04, 6.655], [8.755, 9.184, 11.066], [0.707, 1.94, 7.683], [2.042, 3.361, 12.104], [5.08, 1.998, 7.752], [5.741, 0.371, 12.655], [9.061, 4.687, 21.05], [5.555, 10.255, 18.977], [0.814, 9.913, 13.753], [3.809, 2.1, 22.156], [7.309, 2.101, 22.158], [0.053, 2.433, 17.451], [5.558, 6.05, 22.531], [2.144, 8.945, 17.086], [2.257, 7.428, 18.464], [8.689, 7.176, 18.412], [6.82, 10.46, 16.631], [7.357, 1.561, 15.444], [0.305, 8.824, 20.774], [9.062, 3.245, 22.58], [3.809, 8.823, 20.771], [2.057, 1.981, 18.885], [8.972, 4.528, 18.784], [3.813, 6.101, 20.572], [5.498, 4.963, 18.802], [8.519, 5.352, 16.281], [7.303, 8.822, 20.773], [9.054, 9.936, 21.057], [7.307, 6.103, 20.572], [9.054, 0.801, 22.53], [0.588, 4.751, 16.64], [9.21, 7.241, 15.388], [5.557, 9.94, 21.06], [7.314, 3.573, 20.764], [2.058, 3.243, 22.574], [0.416, 0.676, 18.446], [5.526, 2.276, 18.271], [3.808, 6.121, 18.45], [3.095, 7.663, 15.824], [0.309, 6.104, 20.571], [5.562, 4.689, 21.049], [5.558, 0.804, 22.537], [0.306, 7.346, 22.16], [8.974, 0.238, 18.901], [3.808, 7.347, 22.16], [8.098, 3.292, 14.575], [9.053, 8.491, 22.585], [2.211, 4.802, 18.999], [1.908, 6.115, 15.51], [2.272, 10.096, 18.873], [7.057, 6.156, 17.808], [0.307, 2.1, 22.154], [2.057, 6.048, 22.527], [3.811, 3.572, 20.762], [2.057, 0.801, 22.527], [0.305, 0.852, 20.571], [5.837, 8.945, 14.317], [7.129, 0.928, 18.506], [7.304, 7.347, 22.161], [0.466, 3.485, 14.203], [1.897, 3.483, 17.558], [2.057, 9.935, 21.055], [5.633, 8.826, 16.269], [0.096, 7.262, 18.663], [9.268, 9.192, 15.298], [7.958, 2.365, 17.128], [0.946, 0.038, 16.295], [0.43, 7.236, 16.554], [3.815, 0.852, 20.573], [2.057, 8.49, 22.583], [3.842, 0.952, 18.403], [7.253, 7.514, 16.158], [7.305, 0.853, 20.574], [0.309, 3.573, 20.76], [5.554, 8.494, 22.589], [2.061, 4.687, 21.049], [9.058, 6.05, 22.529], [5.56, 3.247, 22.575], [5.057, 3.453, 16.841], [9.442, 1.129, 14.857], [5.634, 2.447, 15.466], [3.347, 4.983, 16.724], [7.853, 4.264, 11.907], [7.484, 9.073, 12.106], [7.238, 4.898, 14.803], [3.453, 2.402, 16.853], [9.561, 2.598, 13.858], [3.925, 9.976, 16.891], [9.369, 3.897, 17.214]]}, "structure_after_r2SCAN": {"cell_angstrom": [10.5, 10.5, 28.0], "elements": "O O Si O O O O O O Si Si O Si Si Si O O O Si O O O Si O O O Si Si O O Si O O O Si O Si O O Si O O O O O Si O Si O Si Si O O Si Si Si O O O O O Si O O O O Si Si O O O O Hf O O Hf Hf O O Hf O O O Hf O O O O O O O O O Hf O O O Hf Hf O O Hf O Hf O O Hf O Hf O Hf O O O Hf O Hf Hf O O O O O Hf Hf O Hf Hf Hf Hf O O O O O O Hf O O O O Hf O O Ti O O O O O Al O Al O Ti", "tags": "01111011100000101111101111100001011011100010001001100011011011101101010121122121111122211211222211222111122221212111122222112112111111221122222211111111111", "positions_angstrom": [[4.499, 5.243, 8.235], [2.216, 2.671, 9.583], [6.223, 4.315, 12.059], [0.461, 7.362, 13.908], [2.221, 8.308, 11.991], [5.368, 9.921, 8.065], [6.213, 4.85, 16.201], [9.155, 0.186, 10.412], [10.105, 8.614, 11.697], [0.792, 3.009, 8.886], [7.914, 2.068, 6.611], [8.447, 5.785, 8.745], [2.76, 0.124, 5.871], [0.438, 2.083, 6.101], [7.805, 6.922, 9.695], [2.792, 8.955, 5.458], [10.427, 5.054, 12.06], [8.379, 8.431, 9.568], [0.809, 8.507, 12.778], [8.343, 6.609, 11.19], [0.265, 9.061, 18.03], [0.823, 3.657, 5.716], [3.517, 8.268, 11.002], [5.982, 1.08, 10.08], [4.889, 8.52, 11.834], [9.22, 1.969, 12.238], [2.291, 2.096, 11.081], [3.788, 9.513, 8.259], [1.086, 4.467, 8.167], [6.609, 2.054, 5.606], [2.963, 7.455, 6.288], [6.203, 6.947, 9.456], [4.731, 3.863, 5.981], [5.749, 2.791, 12.143], [4.916, 5.954, 9.668], [4.02, 1.155, 5.452], [1.188, 4.358, 12.889], [8.541, 5.969, 13.738], [5.342, 7.341, 17.674], [8.201, 5.135, 7.288], [9.337, 1.757, 5.858], [6.716, 5.608, 6.719], [1.029, 1.081, 11.264], [8.079, 3.522, 7.315], [2.84, 0.066, 7.49], [6.01, 0.874, 8.481], [6.043, 5.04, 13.47], [5.057, 2.26, 6.139], [9.622, 5.495, 6.517], [9.967, 1.475, 10.938], [5.283, 1.42, 11.508], [3.342, 8.028, 7.766], [1.396, 0.926, 5.411], [5.08, 5.308, 6.706], [10.422, 10.298, 14.933], [8.857, 5.469, 12.184], [7.493, 1.018, 7.802], [3.677, 1.357, 11.386], [2.198, 5.378, 13.608], [1.676, 6.366, 6.305], [3.688, 6.808, 10.301], [6.041, 9.277, 12.66], [10.048, 2.728, 9.872], [4.261, 6.503, 5.908], [3.437, 9.423, 9.853], [5.418, 4.891, 10.773], [0.707, 5.04, 6.655], [8.788, 9.207, 10.951], [0.707, 1.94, 7.683], [2.111, 3.412, 11.99], [5.08, 1.998, 7.752], [5.774, 0.378, 12.644], [9.079, 4.627, 20.899], [5.586, 10.202, 18.822], [0.816, 9.917, 13.635], [3.828, 2.04, 22.004], [7.328, 2.041, 22.006], [0.067, 2.385, 17.312], [5.577, 5.99, 22.379], [2.181, 8.92, 16.941], [2.293, 7.376, 18.295], [8.732, 7.137, 18.322], [6.847, 10.434, 16.484], [7.382, 1.513, 15.288], [0.324, 8.764, 20.623], [9.08, 3.185, 22.428], [3.827, 8.763, 20.62], [2.076, 1.932, 18.733], [8.995, 4.46, 18.644], [3.832, 6.041, 20.42], [5.518, 4.912, 18.682], [8.55, 5.354, 16.182], [7.322, 8.762, 20.621], [9.072, 9.876, 20.906], [7.326, 6.043, 20.42], [9.073, 0.741, 22.378], [0.604, 4.692, 16.488], [9.234, 7.238, 15.281], [5.575, 9.879, 20.909], [7.332, 3.513, 20.612], [2.077, 3.182, 22.422], [0.432, 0.628, 18.299], [5.558, 2.227, 18.145], [3.835, 6.064, 18.304], [3.116, 7.64, 15.672], [0.328, 6.044, 20.419], [5.58, 4.629, 20.897], [5.576, 0.744, 22.385], [0.324, 7.286, 22.009], [9.001, 0.182, 18.756], [3.826, 7.287, 22.009], [8.14, 3.288, 14.501], [9.072, 8.431, 22.433], [2.229, 4.748, 18.848], [1.936, 6.087, 15.39], [2.304, 10.05, 18.732], [7.085, 6.123, 17.717], [0.326, 2.04, 22.003], [2.076, 5.987, 22.375], [3.83, 3.511, 20.61], [2.076, 0.741, 22.376], [0.324, 0.792, 20.419], [5.911, 8.885, 14.219], [7.164, 0.88, 18.351], [7.322, 7.287, 22.01], [0.502, 3.462, 14.041], [1.918, 3.43, 17.411], [2.076, 9.874, 20.904], [5.667, 8.784, 16.162], [0.139, 7.223, 18.535], [9.283, 9.196, 15.204], [7.966, 2.315, 16.986], [0.98, 0.01, 16.167], [0.442, 7.18, 16.423], [3.834, 0.792, 20.422], [2.076, 8.43, 22.432], [3.87, 0.909, 18.259], [7.293, 7.506, 16.09], [7.323, 0.793, 20.422], [0.328, 3.512, 20.608], [5.573, 8.434, 22.438], [2.08, 4.626, 20.897], [9.076, 5.989, 22.377], [5.578, 3.187, 22.424], [5.104, 3.399, 16.711], [9.486, 1.135, 14.768], [5.668, 2.411, 15.325], [3.363, 4.951, 16.577], [7.852, 4.259, 11.805], [7.531, 9.13, 12.012], [7.283, 4.884, 14.723], [3.494, 2.369, 16.728], [9.58, 2.591, 13.756], [3.957, 9.947, 16.754], [9.389, 3.852, 17.06]]}, "run_times": ["melt and quench of 2 cells with the learned potential PET-MAD, 64 runs (155 atoms): 1,878 to 4,129 s each on 4 vCPUs (AMD EPYC, Intel Xeon).", "r²SCAN relaxation, 128 runs (155 atoms): 105 to 705 s each on 16 vCPUs (AMD EPYC, Intel Xeon).", "HSE06 single point, 4 runs (155 atoms): 358 to 824 s each on 16 vCPUs (AMD EPYC, Intel Xeon)."]}